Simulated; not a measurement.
{"subject": "Diffusion of one Hf adatom on bare α-Al₂O₃(0001)", "series": ["Adatoms on bare α-Al₂O₃(0001), in which the adatom changes", "Hf adatoms on bare faces of compounds and semiconductors, in which the substrate changes"], "substrate": "The cell has Al₅₆O₈₄ and one adatom, in 12.58 × 12.58 Å at 120°, and is 22.3 Å high. The slab was cut from the bulk crystal, with 4 Al–O₃–Al layers, of which the lowest is held. Its back is bare. Its lattice constants are r²SCAN+rVV10's. The clean slab was relaxed in each semilocal method, also from one random shake, which found nothing lower by over 0.02 eV.", "method": {"r²SCAN+rVV10": "Plane-wave PAW in the DFT code, with a cutoff of 570 eV (the middle of a smooth one), 2 × 2 k-points centred on Γ, Gaussian smearing of 0.01 eV extrapolated to zero, and a dipole correction. Spin is collinear, with a free moment. Each site and saddle is converged to 0.03 eV/Å on DFT's own forces, and each saddle's DFT curvature along its path is negative or nearly zero, unless a doubt says otherwise. Forces had an SCF tolerance of 1e-6 eV an atom, which is looser than the default. Each energy had the default, and the program's search for lower electronic states.", "rev-vdW-DF2": "Converged in the same way in the same cell, with a cutoff of 510 eV. Its points began at r²SCAN+rVV10's, and it had no search of its own for other sites or paths.", "PBEsol": "Converged in the same way in the same cell, with a cutoff of 510 eV. r²SCAN+rVV10's points didn't give its barriers, so it had a search of its own, from those paths.", "HSE06+D3(BJ)": "Single points on r²SCAN+rVV10's structures, at 510 eV, with the search for lower electronic states. D3 has its published weights, under which its coefficients can jump along a path, so the barriers are HSE06's without it. Only each route's highest saddle was repeated.", "search": "The learned potential PET-MAD-S v1.6.0 and then PET-OMat-S v1.0.0, corrected to this case's 95 r²SCAN+rVV10 points, proposed the structures. From 11 unlike places it found 4 sites and traced 7 paths between sites. Exchange with the surface's atoms isn't covered. Every energy here is DFT's, but which sites a saddle joins, and the stability of each point in other directions, rest on that corrected potential. One more round let routes stop at minima beneath the surface that lie above the lowest site, and gave no clearly lower route on the corrected potential.", "left_out": "The energies have no zero-point or thermal part, and no spin–orbit coupling. The cell is neutral, and the surface has no defects but those named."}, "known_errors": ["Against 87 measured barriers on flat faces, mostly of metals, r²SCAN+rVV10's median error is 26% (0.08 eV), more often too high than too low, which misses our mark of 20%. Between cases that share an adatom or a substrate and differ by over 0.1 eV, it has the right order in 169 of 186 pairs, with a mean error of 47% of the mean difference. The measurements have errors too, and those of different laboratories sometimes differ severalfold. Only 9 of them aren't on metals (Ge(001), Si(001), TiO2(110), graphene), and there the median error is 31% (0.09 eV), or 26% in PBEsol.", "Against 26 measured adsorption energies of metal atoms, nearly all on metals, r²SCAN+rVV10's median error is 26% (0.53 eV; always guessing the measured median gives 15%), and it binds too strongly in 21. That misses our mark of 10%.", "A harder search from other starts, begun on another potential, was made for 19 random cases of this sort (4 slower ones, on the less symmetric faces above all, had not ended, and may do worse). It changed 1 of 18 barriers by over 0.03 eV (+0.12 eV), and 3 more had a value in only one of the searches. Rearranged structures are only met by chance, and it met one over 0.1 eV below the usual search's lowest in 4 of those cases. In one its lowest site was 0.1 eV (3%) lower.", "Thicker or wider slabs of this sort weren't tried with an adatom."], "meanings": "An adsorption energy is from the clean slab and the free atom, and is negative where the atom binds. A barrier for hopping is the highest saddle on the lowest route that was found from the adatom's lowest site to a copy of it, less that site's energy. A structure counts as rearranged, and not as a site, if an atom of the slab has left its place, or if the adatom lies over 2 Å below where it would touch the slab from above (by covalent radii).", "doubts": ["Some of these results are doubtful; see the notes after them."], "energies_eV": {"barrier for hopping, in the easiest direction": {"r²SCAN+rVV10": 1.383, "rev-vdW-DF2": 1.488, "PBEsol": 1.294, "HSE06": 1.546}, "adsorption energy": {"r²SCAN+rVV10": -4.522, "rev-vdW-DF2": -4.509, "PBEsol": -4.786, "HSE06+D3(BJ)": -4.503}, "adsorption energy in the rearranged structure": {"r²SCAN+rVV10": -4.947}}, "agreement_between_methods": ["The barrier for hopping spans 0.252 eV among these 4 methods, or 18% of their mean size.", "The adsorption energy spans 0.283 eV among these 4 methods, or 6% of their mean size.", "They agree on the sign of each energy that more than one of them gives."], "routes_in_r²SCAN+rVV10": {"barrier for hopping, in the easiest direction": "Routes of this height span the whole plane. On the corrected potential one of them has 6 moves, of 0.2, 0.2, 2.4, 0.2, 0.3 and 2.4 Å, and advances by (-4.5, 1.6) Å. A move of under 0.3 Å is the surface's own rearrangement, such as a dimer's flip."}, "sites_and_saddles_in_r²SCAN+rVV10": {"lowest site": {"nearest_neighbours_A": "1 O at 2.00, 1 O at 2.08, 1 O at 2.18, 1 Al at 2.76, 1 Al at 2.82, 1 Al at 2.90", "height_over_the_clean_slab's_outermost_atom_A": 1.31, "most_displaced_atom_of_the_slab": "Al, by 0.66 Å", "adatom's_Bader_charge_e": 1.44, "adatom's_Hirshfeld_moment_muB": 0.0, "highest_filled_and_lowest_empty_level_at_the_sampled_k_points_from_the_vacuum_eV": {"r²SCAN+rVV10": [-3.92, -2.58], "HSE06+D3(BJ)": [-4.19, -2.3]}, "atoms_around_the_adatom_A": "Hf 0.00 0.00 0.00; O 1.20 -0.42 -1.54; O -0.45 1.51 -1.36; O -1.24 -0.86 -1.57; Al 2.60 0.64 -0.66; Al -1.02 -2.52 -0.74; Al -0.15 0.00 -2.89; O 0.45 -3.08 -1.54; O 2.28 2.17 -1.49; Al 1.61 -2.03 -2.36; Al 0.78 2.63 -2.27; Al -1.99 2.20 -1.97; O -3.22 1.07 -1.50; Al -2.86 -0.47 -2.31; O 0.99 1.22 -3.64; O 0.25 -1.54 -3.70; O -1.74 0.58 -3.61; O 3.11 -2.40 -1.43"}, "saddle of the hop": {"energy_over_the_lowest_site_eV": 1.383, "nearest_neighbours_A": "1 O at 1.99, 1 O at 2.31, 1 Al at 2.61, 1 O at 2.63, 1 Al at 2.83", "height_over_the_clean_slab's_outermost_atom_A": 1.55, "most_displaced_atom_of_the_slab": "Al, by 0.56 Å", "adatom's_Bader_charge_e": 0.83, "adatom's_Hirshfeld_moment_muB": 0.61, "highest_filled_and_lowest_empty_level_at_the_sampled_k_points_from_the_vacuum_eV": {"r²SCAN+rVV10": [-4.03, -2.78], "HSE06+D3(BJ)": [-4.23, -2.64]}, "adatom's_rough_share_of_the_motion_along_the_path": 0.86, "atoms_around_the_adatom_A": "Hf 0.00 0.00 0.00; O 0.40 -0.87 -1.74; O -1.35 1.05 -1.55; Al -0.20 2.37 -1.08; O 1.26 1.58 -1.69; Al 0.67 -2.56 -1.00; Al -1.13 -0.39 -2.68; O -2.21 -1.46 -1.68; Al 1.58 0.15 -2.94; O 2.92 -0.40 -1.69; O -0.01 0.57 -3.87; O -0.59 -3.51 -1.71; O 2.19 -3.04 -1.70"}, "rearranged structure": {"energy_over_the_lowest_site_eV": -0.425, "nearest_neighbours_A": "2 O at 1.92, 1 O at 2.00", "height_over_the_clean_slab's_outermost_atom_A": 0.79, "most_displaced_atom_of_the_slab": "Al, by 3.18 Å, with its neighbours 1 O at 1.94, 1 O at 2.04, 1 O at 2.10, 1 Al at 2.76, 1 Al at 2.79, 1 Hf at 3.01 Å", "adatom's_Bader_charge_e": 1.9, "adatom's_Hirshfeld_moment_muB": 0.67, "highest_filled_and_lowest_empty_level_at_the_sampled_k_points_from_the_vacuum_eV": {"r²SCAN+rVV10": [-3.75, -2.5]}, "atoms_around_the_adatom_A": "Hf 0.00 0.00 0.00; O -1.32 -1.04 -0.92; O 1.61 -0.54 -0.90; O -0.22 1.76 -0.91; Al 0.93 2.82 0.49; O 0.62 -2.92 -0.91; O -2.85 1.04 -0.90; Al -0.89 -2.53 -1.82; O 2.26 2.18 -0.93; Al 2.69 0.58 -1.77; Al -1.78 2.17 -1.80; Al 1.80 -2.02 -2.09; Al -2.68 -0.45 -2.09; O 0.23 -1.58 -3.08; O -1.50 0.70 -3.06; O 1.32 1.05 -3.10; Al 0.87 2.65 -2.27; Al -0.01 0.04 -3.93"}}, "in_the_other_searches": {"PBEsol": {"lowest site": {"nearest_neighbours_A": "1 O at 1.99, 1 O at 2.07, 1 O at 2.17, 1 Al at 2.75, 1 Al at 2.82, 1 Al at 2.89", "size_of_the_adatom's_moment_muB": 0.0}, "saddle of the easiest hop": {"nearest_neighbours_A": "1 O at 1.88, 1 O at 2.05, 1 Al at 2.73, 1 O at 2.73, 1 Al at 2.74", "size_of_the_adatom's_moment_muB": 0.27}}}, "clean_surface": {"band_edges_on_a_Γ_centred_3x3_mesh_from_the_vacuum_eV": {"r²SCAN+rVV10": [-6.64, -1.28], "HSE06+D3(BJ)": [-7.36, -1.19]}, "the_same_at_the_k_points_of_the_adatom's_runs,_which_can_miss_the_edges": {"r²SCAN+rVV10": [-6.65, -1.28], "HSE06+D3(BJ)": [-7.36, -1.19]}}, "free_atom": {"moment_muB": {"r²SCAN+rVV10": 2.0, "rev-vdW-DF2": 2.0, "PBEsol": 2.0, "HSE06+D3(BJ)": 2.0}}, "notes_on_the_results": {"doubts": ["r²SCAN+rVV10 converged on a lower saddle than the one given, which the search's last paths don't include, so it may have missed a lower route.", "PBEsol converged on a lower minimum than the one given, which the search's last paths don't include, so it may have missed a lower site.", "The search met a structure in which the atom has gone beneath the surface, or displaced or reacted with its atoms, and which is 0.42 eV lower in r²SCAN+rVV10 and 0.84 eV lower in PBEsol. So any barriers are those of a metastable adatom, and the barrier to that structure, which wasn't calculated, may be lower.", "In PBEsol a path between sites that is lower than the hop leads down into a rearranged structure, on the corrected potential. It wasn't counted as a hop, so the atom may well sink or react before it hops, and no rates are given.", "For the rearranged structure, the program warned in r²SCAN+rVV10 of cancelled moments.", "For the saddle of the hop, the program warned in HSE06+D3(BJ) of changed filling.", "In rev-vdW-DF2 and HSE06+D3(BJ) the spin differs between a site and its saddle. The barrier assumes that it changes freely, and a crossing of the two states elsewhere on the path could lie higher."]}, "run_times": ["r²SCAN+rVV10 relaxation of a clean slab (140 atoms): 122 s on 16 vCPUs (AMD EPYC).", "search for sites and paths on the learned potential PET-MAD-S v1.6.0 (141 atoms): 571 s on 16 vCPUs (Intel Xeon).", "r²SCAN+rVV10 single points that steer the search in the DFT code, 26 runs (141 atoms): 246 to 1,274 s each on 16 vCPUs (AMD EPYC, AMD EPYC 9755, Intel Xeon).", "search for sites and paths on the learned potential PET-OMat-S v1.0.0, corrected to the DFT points so far, 17 runs (141 atoms): 450 to 11,771 s each on 16 vCPUs (AMD EPYC, Intel Xeon).", "r²SCAN+rVV10 points that settle a minimum, and its search for lower states, in the DFT code, 2 runs (141 atoms): 830 to 1,453 s each on 16 vCPUs (Intel Xeon).", "r²SCAN+rVV10 points that settle a saddle, and its search for lower states, in the DFT code, 2 runs (141 atoms): 3,164 to 8,405 s each on 16 vCPUs (AMD EPYC, Intel Xeon).", "r²SCAN+rVV10 points that settle a saddle, and its search for lower states, in the DFT code (141 atoms): 141 s on one H100.", "r²SCAN+rVV10 single point of a clean slab, with the search for lower states, in the DFT code (140 atoms): 86 s on 16 vCPUs (AMD EPYC).", "r²SCAN+rVV10 states of a free atom in the DFT code (1 atoms): 61 s on 8 vCPUs (AMD EPYC).", "r²SCAN+rVV10 single point of a clean slab, for its band edges, in the DFT code (140 atoms): 7 s on one H200.", "r²SCAN+rVV10 single points for the adatom's vibrations in the DFT code, 2 runs (141 atoms): 19 to 34 s each on one H100.", "rev-vdW-DF2 relaxation of a clean slab, 2 runs (140 atoms): 38 to 156 s each on 16 vCPUs (AMD EPYC).", "rev-vdW-DF2 single point of a clean slab, with the search for lower states, in the DFT code (140 atoms): 111 s on 16 vCPUs (AMD EPYC).", "rev-vdW-DF2 states of a free atom in the DFT code (1 atoms): 42 s on 8 vCPUs (AMD EPYC).", "rev-vdW-DF2 points that settle a minimum, and its search for lower states, in the DFT code (141 atoms): 59 s on one H100.", "rev-vdW-DF2 points that settle a saddle, and its search for lower states, in the DFT code (141 atoms): 55 s on one H100.", "PBEsol relaxation of a clean slab, 2 runs (140 atoms): 20 to 128 s each on 16 vCPUs (AMD EPYC).", "PBEsol single point of a clean slab, with the search for lower states, in the DFT code (140 atoms): 84 s on 16 vCPUs (AMD EPYC).", "PBEsol states of a free atom in the DFT code (1 atoms): 37 s on 8 vCPUs (AMD EPYC).", "PBEsol points that settle a minimum, and its search for lower states, in the DFT code, 5 runs (141 atoms): 48 to 110 s each on one H100.", "PBEsol points that settle a saddle, and its search for lower states, in the DFT code, 14 runs (141 atoms): 42 to 171 s each on one H100.", "PBEsol single points that steer the search in the DFT code, 22 runs (141 atoms): 13 to 29 s each on one H100.", "HSE06+D3(BJ) single point of a clean slab, with the search for lower states, in the DFT code (140 atoms): 36 s on one H200.", "HSE06+D3(BJ) states of a free atom in the DFT code (1 atoms): 104 s on 8 vCPUs (AMD EPYC).", "HSE06+D3(BJ) single point of a clean slab, for its band edges, in the DFT code (140 atoms): 9 s on one H200.", "HSE06+D3(BJ) single points, with the search for lower states, in the DFT code (141 atoms): 94 s on one H100."]}